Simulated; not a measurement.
{"formula": "Ac2Ni2Br", "space_group": "R-3m", "property": "relaxed structure and formation energy", "method": {"name": "r²SCAN+rVV10", "program": "dft", "known_error": "On compounds with a large volume per atom in our tests, it missed measured formation enthalpies by 0.06 eV per atom and volumes by 1.7% on average."}, "notes": ["A learned potential took the relaxation's first steps, and DFT finished it. No distortion of lower symmetry was looked for, except any that an order of spins or orbitals brings, so the crystal may be unstable against one.", "The values with spin–orbit coupling rest on a further run, with no atom moved. All the others leave it out.", "The hull is built from a list of measured and predicted phases of these elements, in the same method. Most of those were relaxed by a learned potential and then loosely by DFT, which in a few left the potential's cell as it was.", "In our tests the cohesive energies of 22 transition metals missed by 0.4 eV per atom on average, and a compound carries its elements' errors in proportion.", "The states at the Fermi level are averaged over about 0.1 eV.", "Our list of phases has no other structure of this formula, so none was compared.", "Actinium has no stable isotope, so this crystal is radioactive.", "This is the lowest state found from seven collinear starts."], "structure": {"cell": {"a": 4.15, "c": 26.556}, "sites": [["Ac", "6c", 0, 0, 0.4274], ["Ni", "6c", 0, 0, 0.1667], ["Br", "3a", 0, 0, 0]], "relaxed_in": "r²SCAN+rVV10", "before_relaxation": {"source": "a guess, made by putting other elements into another crystal's structure, and relaxing or resizing it with learned potentials", "space_group": "R-3m", "cell": {"a": 4.192, "c": 26.612}, "sites": [["Ac", "6c", 0, 0, 0.4282], ["Ni", "6c", 0, 0, 0.167], ["Br", "3a", 0, 0, 0]]}}, "values": {"formation_energy_eV_per_atom": -0.851, "energy_above_hull_meV_per_atom": 0, "cohesive_energy_eV_per_atom": 4.65, "band_gap_eV": 0.0, "states_at_fermi_level_per_eV_per_atom": 0.76, "unenhanced_sommerfeld_coefficient_mJ_per_K2_per_mol_of_atoms": 1.78, "density_g_per_cm3": 8.19, "volume_Å3_per_atom": 26.41, "magnetic_order": "none", "formation_energy_with_spin_orbit_eV_per_atom": -0.851, "band_gap_with_spin_orbit_eV": 0.0, "states_at_fermi_level_with_spin_orbit_per_eV_per_atom": 0.73, "dimensions_of_bonding": 3, "is_polar": false, "nearest_neighbours_Å": {"Ni–Ni": 2.4, "Ac–Ni": 3.07, "Ac–Br": 3.46}, "neighbours": {"Ac": "6 Ni (3 at 3.07 and 3 at 3.08 Å), 3 Br at 3.46 Å and 7 Ac (1 at 3.85 and 6 at 4.15 Å)", "Ni": "3 Ni at 2.40 Å and 6 Ac (3 at 3.07 and 3 at 3.08 Å)", "Br": "6 Ac at 3.46 Å"}, "lowest_mixture_of_other_formulas": [{"formula": "Ac2NiBr", "space_group": "R-3m", "share_of_atoms": 0.457, "formation_energy_eV_per_atom": -0.937, "structure_is_from": "OQMD"}, {"formula": "AcNi2", "space_group": "P6/mmm", "share_of_atoms": 0.429, "formation_energy_eV_per_atom": -0.198, "structure_is_from": "OQMD"}, {"formula": "AcBr3", "space_group": "P6_3/m", "share_of_atoms": 0.114, "formation_energy_eV_per_atom": -2.394, "structure_is_from": "the Materials Project"}], "energy_above_that_mixture_meV_per_atom": -65}, "notes_on_the_results": {"notes": ["Through its 3 Br, Ac shares edges with 3 Ac, and corners with 9 Ac (Ac–Br–Ac 74 to 180°). That count leaves out Ni.", "The formation energy is relative to fcc Ac, ferromagnetic fcc Ni and solid Br₂.", "The relaxed crystal is itself among the listed phases, one built by analogy with a form of Ac₂Ni₂Cl."]}, "run_times": {"relaxation_and_ground_state": ["The learned potential PET-OMat, first guess at the structure, which DFT may not use (5 atoms): 7 s on 4 vCPUs (Intel Xeon).", "r²SCAN+rVV10 single point, 10 runs (5 atoms): from 17 s (392 k-points, light settings) to 4.4 min (722 k-points, spin-polarised) on 4 vCPUs (Intel Xeon), summing to 15 min.", "r²SCAN+rVV10 single point, 3 runs (10 atoms, spin-polarised, light settings): from 34 s to 2.1 min (both of those: 196 k-points) on 16 vCPUs (Intel Xeon), summing to 3.7 min.", "r²SCAN+rVV10 relaxation, 3 runs (5 atoms): from 58 s (722 k-points, 5 steps) to 4.7 min (392 k-points, spin-polarised, 6 steps) on 16 vCPUs (Intel Xeon), summing to 7.3 min.", "r²SCAN+rVV10 single point with band energies (5 atoms, 432 k-points, bands at 208 k-points): 49 s on 16 vCPUs (Intel Xeon).", "r²SCAN+rVV10 single point with density of states (5 atoms, 196 k-points, 1,568-point k-mesh for the density of states): 34 s on 4 vCPUs (Intel Xeon).", "r²SCAN+rVV10+SOC single point with density of states (5 atoms, 196 k-points, 1,568-point k-mesh for the density of states): 61 s on 16 vCPUs (Intel Xeon).", "Together these used 4.5 vCPU-hours."]}}